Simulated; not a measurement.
{"formula": "SrB2C2", "space_group": "I4/mcm", "property": "band gap under pressure", "method": {"name": "r²SCAN, from cells of slightly less and more volume with the shape and atoms relaxed, at 0 K", "program": "dft", "known_error": "In our tests of r²SCAN on nine mostly stiff crystals without moments, the gap's dE/d ln V was on average 1.0 eV from the measured one and its dE/dP 7 meV per GPa, though a soft crystal's error per GPa can be many times that."}, "caution": "Some of these results are doubtful; see the notes after them.", "values": {"gap_slope_with_pressure_meV_per_GPa": -11.8, "gap_slope_with_log_volume_eV": 1.34, "least_direct_gap_slope_with_log_volume_eV": 0.3, "hydrostatic_bulk_modulus_GPa": 114}, "structure": {"cell": {"a": 5.395, "c": 8.146}, "sites": [["Sr", "4a", 0, 0, 0.25], ["B", "8h", 0.1396, 0.6396, 0], ["C", "8h", 0.3416, 0.8416, 0]], "relaxed_in": "r²SCAN", "starting_structure": "a calculated one, made by putting other elements into a structure from the Materials Project or the Crystallography Open Database and relaxing it with the learned potential PET-OMat"}, "ground_state": {"method": "r²SCAN", "program": "dft", "energy_above_hull_meV_per_atom": 0, "band_gap_eV": 0.56, "magnetic_order": "none"}, "notes_on_the_results": {"notes": ["With 2% less and more volume (steps of 0.02 in ln V), and the shape and atoms relaxed, the pressure changes by +2.36 and −2.19 GPa, which is a bulk modulus of 114 GPa. Each 1% of volume changes a by 0.17% and c by 0.65%.", "The r²SCAN gap changes by −27 meV when squeezed and by +26 meV when stretched, so dE/d ln V is 1.34 eV and dE/dP is −11.8 meV per GPa.", "The least direct gap changes by −6 meV when squeezed and by +6 meV when stretched, so its dE/d ln V is 0.30 eV and its dE/dP is −2.6 meV per GPa.", "A slope of under 1 eV in the volume is within the method's error, so even its sign is unsure.", "The remaining notes are on the crystal's structure and ground state.", "At its size, the gap in r²SCAN is typically 20 to 40% too narrow, by our tests, and can be under half the real one."]}, "run_times": {"this_property": ["r²SCAN relaxation in a fixed cell, 5 runs (10 atoms, 7×7×7 k-mesh): from 7 s (1 step) to 14 s (4 steps) on 4 vCPUs (AMD EPYC), summing to 51 s.", "r²SCAN single point with band energies, 3 runs (10 atoms, 200 k-points): from 7 s to 8 s (both of those: bands at 33 k-points) on 4 vCPUs (AMD EPYC), summing to 23 s.", "Together these used 4.9 vCPU-minutes."]}}